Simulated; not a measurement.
{"formula": "SiC", "space_group": "R3m", "property": "spontaneous polarisation and its reversal", "method": {"name": "r²SCAN, with a search for a non-polar structure from which the Berry phase could be followed, at 0 K", "program": "Our DFT code, with our own scripts for that search", "known_error": "In our tests on eight crystals a second program repeated the reference's energy within about 4 meV per atom, but those references all had sound paths to their crystals, and lay less than 200 meV per atom above them."}, "notes": ["The reference was relaxed with its symmetry held, and is given with its own axes, origin and order of sites.", "The search went on to far references, which take a large shear, or a shift of over 1.2 Å for some atom or 0.56 Å as a root mean square.", "Of three far references that were found, DFT was given only the two that a learned potential, PET-OMat, chose after relaxing each itself. No value here is the potential's.", "References were sought only in the crystal's primitive cell. An antipolar order that needs a larger cell wasn't tried, and could lie far lower, even below the crystal.", "The remaining notes are on the crystal's structure and ground state.", "The gap in r²SCAN is typically 20 to 30% too narrow, by our tests."], "caution": "Some of these results are doubtful; see the notes after them.", "structure": {"cell": {"a": 3.078, "c": 68.004}, "sites": [["Si", "3a", 0, 0, 0], ["Si", "3a", 0, 0, 0.0741], ["Si", "3a", 0, 0, 0.1482], ["Si", "3a", 0, 0, 0.2223], ["Si", "3a", 0, 0, 0.2963], ["Si", "3a", 0, 0, 0.4445], ["Si", "3a", 0, 0, 0.5926], ["Si", "3a", 0, 0, 0.7037], ["Si", "3a", 0, 0, 0.8519], ["C", "3a", 0, 0, 0.0278], ["C", "3a", 0, 0, 0.1019], ["C", "3a", 0, 0, 0.1759], ["C", "3a", 0, 0, 0.25], ["C", "3a", 0, 0, 0.3241], ["C", "3a", 0, 0, 0.4723], ["C", "3a", 0, 0, 0.6205], ["C", "3a", 0, 0, 0.7316], ["C", "3a", 0, 0, 0.8797]], "relaxed_in": "r²SCAN", "starting_structure": "a measured one from the Crystallography Open Database"}, "values": {"spontaneous_polarisation_μC_per_cm2": null, "switching_barrier_upper_bound_meV_per_atom": null, "polar_well_depth_upper_bound_meV_per_atom": null, "ideal_switching_field_upper_bound_MV_per_cm": null, "reference_energy_above_the_crystal_meV_per_atom": 641, "reference_structure": {"space_group": "C2/m", "cell": {"a": 5.41, "b": 3.216, "c": 24.995, "beta": 92.07}, "sites": [["Si", "2a", 0, 0, 0], ["Si", "4i", 0.1352, 0, 0.2091], ["Si", "4i", 0.1562, 0, 0.4347], ["Si", "4i", 0.1897, 0, 0.6448], ["Si", "4i", 0.455, 0, 0.1294], ["C", "2b", 0, 0.5, 0], ["C", "4i", 0.1171, 0, 0.1239], ["C", "4i", 0.1462, 0, 0.3493], ["C", "4i", 0.1798, 0, 0.56], ["C", "4i", 0.4729, 0, 0.2146]]}}, "ground_state": {"method": "r²SCAN", "program": "our DFT code", "energy_above_hull_meV_per_atom": 0, "magnetic_order": "none"}, "notes_on_the_results": {"notes": ["No polarisation or barrier is given. The reference is a non-polar structure halfway to the reversed crystal, but it has no gap, or one under 0.15 eV, in r²SCAN (whose gaps are usually too narrow). Each atom is taken straight to a nearby place of its kind in the reversed copy, so routes on which a group turns far, and most on which layers slide, aren't tried.", "Another reference, in space group C2/m, lies 671 meV per atom above the crystal. It gives no polarisation, since it has no gap, or one under 0.15 eV, in r²SCAN (whose gaps are usually too narrow).", "The reference lies so high that it says little of how firmly the crystal is polar, and no depth is given for the polar well.", "A far one, in space group P-1, lies 616 meV per atom above the crystal. It gives no polarisation, since it has no gap, or one under 0.15 eV, in r²SCAN (whose gaps are usually too narrow).", "A far one, in space group C2/m, lies 664 meV per atom above the crystal. It gives no polarisation, since on the way to it the gap closes, or falls under 0.15 eV, in r²SCAN (whose gaps are usually too narrow).", "The remaining notes are on the crystal's structure and ground state.", "Another structure of this formula is level with the crystal within the error of its estimate. The estimate rests on a stored DFT result in VASP's r²SCAN, shifted by a fit to the scale of our DFT code's r²SCAN. Only the shift depends on a structure that a learned potential relaxed."]}, "run_times": {"this_property": ["Our DFT code, r²SCAN relaxation, 18 runs (18 atoms): from 11 s (90 k-points, 6 steps) to 28 s (544 k-points, 5 steps) on 16 vCPUs, summing to 5.6 min.", "The learned potential PET-OMat, screening of polarisation-switching paths (18 atoms, 3 paths): 29 s on 4 vCPUs (AMD EPYC).", "Our DFT code, r²SCAN single point (18 atoms, 544 k-points): 17 s on 16 vCPUs (AMD EPYC).", "Our DFT code, r²SCAN single point with band energies, 3 runs (18 atoms, 100 k-points): from 8 s (bands at 30 k-points) to 23 s (bands at 332 k-points) on 16 vCPUs (AMD EPYC), summing to 41 s.", "Our DFT code, r²SCAN single point with Berry-phase polarisation, 6 runs (18 atoms, 8×8×8 k-mesh): 34 to 82 s each on 16 vCPUs (AMD EPYC), summing to 6.3 min.", "Our DFT code, r²SCAN single point with Berry-phase polarisation, stopped by an error, 2 runs (18 atoms, 8×8×8 k-mesh): 48 to 57 s each on 16 vCPUs (AMD EPYC).", "Together these used 4.0 vCPU-hours."]}}